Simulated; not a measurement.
{"fragment": "cyclo[CH2CH2CHCHCH]", "formula": "C5H7", "face": "CsCl-type RuSi(110)", "about": "Part of a network of reactions for the thermal atomic layer deposition of RuSi on itself. The slab was cut from the crystal at rev-vdW-DF2's lattice (a = 2.931 Å), and is 6.3 Å thick, with its lowest 50% of atoms held and Ru and Si outermost. In rev-vdW-DF2 it had the lowest surface energy of 8 endings of 5 low-index faces that aren't polar, each in its smallest cell, at chemical potentials midway between those of the film's equilibria with its two neighbouring solids. In rev-vdW-DF2's tests of this slab with Cl, CO and an adatom, a finer k-mesh than the energies' moved an energy of adsorption by up to 0.03 eV (1.5%), a wider cell (where the site was the same) by 0.02 eV (1.1%), and more held layers by 0.04 eV (2.2%), where the percentages are of those energies' mean size. The film is taken to be this form of the crystal, though it may grow in another, or be amorphous.", "method": "Plane-wave PAW DFT. rev-vdW-DF2 made the structures and vibrations, from starts that learned potentials proposed, and r²SCAN+rVV10, optB88-vdW and RPBE are single points on those structures. optB88-vdW is close kin to rev-vdW-DF2, so their agreement shows little, and RPBE has no dispersion, so it binds large fragments too weakly. A star marks what is adsorbed. Each fragment is alone in its cell on a clean face, where a film that grows is crowded and rough. Energies are electronic, with no zero-point energy unless they say so. The slab is Ru32Si32, with its lowest 32 atoms held, in a cell of 0.97 nm² by 22.5 Å, with a dipole correction. Its k-mesh is 2×2 shifted for structures and 3×3 for energies, which are extrapolated from a Gaussian smearing of 0.2 eV. Each energy had a search for lower electronic states. rev-vdW-DF2's also tested for a magnet, and the other methods have spin only where it found one. Free molecules and solids were relaxed in rev-vdW-DF2 too, in cells and meshes of their own, and each method has one cutoff for them and the slab. Atoms count as bonded within 1.22 times the sum of their covalent radii plus 0.1 Å, and hollows of different stacking aren't told apart. Wavenumbers are with the slab held still, so by the reduced mass the stretch of a bond to one of its atoms is too low, by up to about half where that atom is much the lighter.", "search": "The learned potential PET-MAD relaxed 112 starts, which were made by docking it at random sites. It then tried 96 changes to the lowest. Another learned potential relaxed 144 more starts. DFT relaxed 4 of the proposed structures.", "known_errors": ["Against 9 binding energies of H, O and small molecules on Ru, Rh and Ir, derived from measurements, the mean absolute error was 0.33 eV (29% of the mean size) in rev-vdW-DF2, 0.49 (43%) in r²SCAN+rVV10, 0.33 (29%) in optB88-vdW and 0.29 (25%) in RPBE. In rev-vdW-DF2, all of them were too strong. RPBE's error is mostly that of NH₃ and two alkanes, which it binds too weakly or not at all. In rev-vdW-DF2, 7 differences between them of over 0.2 eV (0.61 on average) were 25% off, and 100% had the right sign. So rev-vdW-DF2 missed our pass mark (0.2 eV and 25%, with differences under 50% off and 85% right in sign). Trends between faces are barely tested. No measured case had a halogen, a precursor or a large ligand, or was on Mo or a compound.", "A random 75 early fragments were searched again, about three times as hard and from another seed. In rev-vdW-DF2 that found a state over 0.1 eV lower (3% of a mean formation energy) in 6 of them, by at most 0.8 eV. The larger ones among them had had about 50 to 65 starts on PET-MAD, where later ones have 112."], "first_starts_that_became_something_else_on_PET-MAD": {"[CH]1[CH]2[CH2][CH2][CH]12*": 3, "cyclo[CCH2CH2CHCH]* + H*": 1}, "formation_energy_eV": {"reaction": "5 CH4(g) → cyclo[CH2CH2CHCHCH]* + 6.5 H2(g)", "rev-vdW-DF2": 4.37, "r²SCAN+rVV10": 4.99, "optB88-vdW": 4.43, "RPBE": 6.17, "range": "1.80 eV, 36% of their mean size (0.62 eV without RPBE)", "signs": "agree"}, "in_rev-vdW-DF2": {"bonded": "C to 1 Ru (×3)", "bonds_to_the_slab_Å": {"C1–Ru(s)": [2.36], "C3–Ru(s)": [2.23], "C11–Ru(s)": [2.3]}, "own_bonds_Å": {"C1–C3": 1.48, "C3–C5": 1.54, "C5–C8": 1.56, "C1–C11": 1.42, "C8–C11": 1.52}, "bader_charge_e": -0.23, "bader_charges_e": {"C1": -0.13, "C3": -0.14, "C5": 0.03, "C8": 0.02, "C11": -0.12}, "work_function_eV": {"clean": 5.14, "with_it": 4.41}, "d_band_centre_of_the_bonded_atoms_when_clean_eV": -1.33, "largest_move_of_a_slab_atom_Å": 0.19, "wavenumbers_cm-1": "85 99 109 207 217 294 357 521 676 726 775 817 843 880 906 945 955 986 1041 1067 1125 1183 1208 1244 1254 1310 1369 1426 1438 2881 2918 2940 2957 3020 3039 3080", "poses_and_their_eV_above_it_on_the_structures_mesh": [["C to 1 Ru (×3)", 0.0], ["C to 1 Ru (×2); C to 1 Si", 0.34], ["C to 1 Ru", 0.42]], "structure_Å": "C1 0.00 0.00 2.09; H2 -0.78 0.75 2.25; C3 -0.31 -1.44 2.15; H4 -1.29 -1.68 2.58; C5 0.89 -2.07 2.90; H6 1.23 -3.03 2.48; H7 0.57 -2.27 3.94; C8 2.02 -1.00 2.89; H9 2.35 -0.78 3.92; H10 2.92 -1.33 2.35; C11 1.37 0.25 2.31; H12 1.72 1.24 2.63; Ru(s) 1.07 0.47 0.04; Ru(s) -0.63 -1.87 -0.02"}, "run_times": ["a search for a fragment's poses with the learned potential PET-MAD (76 atoms): 408 s on 16 vCPUs (Intel Xeon).", "relaxations with a learned potential, and not DFT (76 atoms): 11 s on one shared H100.", "rev-vdW-DF2 relaxation of a slab, 5 runs (64 to 76 atoms): 22 to 863 s each on 16 vCPUs (AMD EPYC, Intel Xeon).", "rev-vdW-DF2 single point on a slab, with a search for lower electronic states, 3 runs (64 to 76 atoms): 13 to 176 s each on 16 vCPUs (AMD EPYC).", "r²SCAN+rVV10 single point on a slab, with a search for lower electronic states, 2 runs (64 to 76 atoms): 57 to 110 s each on 16 vCPUs (AMD EPYC).", "optB88-vdW single point on a slab, with a search for lower electronic states, 2 runs (64 to 76 atoms): 25 to 29 s each on 16 vCPUs (AMD EPYC).", "RPBE single point on a slab, with a search for lower electronic states, 2 runs (64 to 76 atoms): 15 to 41 s each on 16 vCPUs (AMD EPYC, Intel Xeon).", "rev-vdW-DF2 force constants of an adsorbate by finite differences in the DFT code, 2 runs (76 atoms): 307 to 366 s each on 16 vCPUs (AMD EPYC)."]}